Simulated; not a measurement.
{"formula": "Y2NS", "space_group": "R-3m", "property": "surface energy and work function", "of": {"face": "(1 0 -1 1)", "termination": "half a plane of N, with Y at 0.82 Å beneath it as cut"}, "method": {"name": "r²SCAN on a slab", "program": "dft", "known_error": "In our r²SCAN tests, work functions were 0.2 eV too low on average and up to 0.7 (37 faces of 16 crystals), and five elements' mean surface energies within 21% of measurement; compounds' are untested."}, "notes": ["The surface stress is rough: in our test on one face of a metal, it went from 0.8 to 1.9 N/m with the mesh and the thickness.", "The cut leaves half of one plane on each side, and a face that ends in a whole plane can have very different values.", "The cut breaks 21.8 Y–Y (3.34 to 3.63 Å), 13.1 Y–N (2.47 Å) and 8.7 Y–S (2.77 Å) bonds per nm², for the two new faces together.", "The slab is bare and stoichiometric. A learned potential (PET-OMat) chose its cut and starting positions, from which r²SCAN relaxed it. A reconstruction may have been missed, and no other thickness was tried."], "values": {"surface_energy_J_per_m2": 1.35, "work_function_eV": 3.04, "tensile_surface_stress_averaged_over_directions_N_per_m": -1.1, "outer_atoms_move_out_from_slab_middle_A": {"N": -0.51}}, "structure": {"cell": {"a": 3.626, "c": 18.68}, "sites": [["Y", "6c", 0, 0, 0.2636], ["N", "3a", 0, 0, 0], ["S", "3b", 0, 0, 0.5]], "relaxed_in": "r²SCAN", "starting_structure": "a calculated one from the Alexandria database", "slab": {"atoms": 40, "thickness_A": 15.5, "surface_cell": {"a": 6.57, "b": 7.25, "gamma": 74.0}}}, "ground_state": {"method": "r²SCAN", "program": "dft", "energy_above_hull_meV_per_atom": 9, "magnetic_order": "none"}, "notes_on_the_results": {"notes": ["Another cut of this face gives 1.5 J/m², as the mean of its two sides.", "Another cut of this face gives 1.47 J/m², as the mean of its two sides."]}, "run_times": {"this_property": ["The learned potential PET-OMat, first guess at the structure, which DFT may not use (4 atoms): 8 s on 4 vCPUs (AMD EPYC).", "The learned potential PET-OMat, screening and relaxations of candidate slabs, 3 runs (at most 112 atoms): from 24 s (1 face) to 1.9 min (13 faces) on 16 vCPUs (AMD EPYC), summing to 2.9 min.", "r²SCAN relaxation in a fixed cell, 5 runs (cell with vacuum): from 20 s (16 atoms, 60 k-points, 7 steps) to 2.8 min (40 atoms, 30 k-points, 6 steps) on 16 vCPUs (Intel Xeon), summing to 6.1 min.", "r²SCAN single point, 7 runs: from 22 s (16 atoms, 135 k-points, cell with vacuum) to 3.1 min (40 atoms, 72 k-points, cell with vacuum) on 16 vCPUs (Intel Xeon), summing to 8.3 min.", "r²SCAN single point, 2 runs (4 atoms): 65 s (2,835 k-points) and 67 s (3,000 k-points) on 4 vCPUs (Intel Xeon).", "Together these used 4.8 vCPU-hours.", "These runs were for 5 cuts of its faces together."]}}